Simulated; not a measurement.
{"formula": "Ba2SnGeTe5", "space_group": "Cmc2_1", "property": "orbital make-up of the electronic states", "method": {"name": "r²SCAN+rVV10, with Löwdin's projections of the states", "program": "our DFT code", "known_error": "In our tests on 61 crystals, our DFT code and VASP agreed within 0.05 eV on a centre and 1 point on a share nine times in ten, but another choice of orbitals often changes a share by 10 to 60% of itself, and typically moves a centre by 0.1 eV, or by 0.3 for an early metal's d and 0.7 for a metal's p."}, "notes": ["Our DFT code projects the states on free atoms' orbitals, made orthogonal by Löwdin's method, and our own script averages over energy, so counts and shares are approximate.", "A shell's centre is the mean energy of the middle 80% of its filled states, over all its element's atoms, and its marks are the means around their 10% and 90% points. Its count includes its share of the bonds, so a formally empty shell has one too.", "Energies are from the Fermi level, and states are counted down to −17 eV. A shell may have gaps between its marks, so its centre is a mean and needn't be a level. Weight in a distant band can pull a mark far out, and the centre too.", "Densities of states are of both spins, and are converged to about 5%, except beside narrow peaks and in dips. Those at the Fermi level are averaged over about 0.1 eV, so beside a steep edge they take in its tail.", "The rest of the states lies in shells that aren't named, such as most elements' outer s, or in no orbital, as between the atoms. Most metals' empty p shells aren't projected on, so their neighbours' counts and shares take in part of that weight.", "The empty d shell of Ba is projected on for the shares, and not for the counts.", "The d shell of Ba is wide enough to take in part of the neighbours' states, so its weight at the Fermi level can be too high.", "These states are calculated without spin–orbit coupling, which would split Ba 5p, Sn 5p and Te 5p."], "caution": "The crystal's structure or ground state is in some doubt; see the notes after the results.", "values": {"filled_shells": {"Ba 5p": {"electrons_per_atom": 6.0, "centre_eV": -13.33, "lower_mark_eV": -13.5, "upper_mark_eV": -12.7}, "Sn 5s": {"electrons_per_atom": 1.8, "centre_eV": -5.99, "lower_mark_eV": -9.6, "upper_mark_eV": -0.5}, "Sn 5p": {"electrons_per_atom": 2.0, "centre_eV": null, "lower_mark_eV": null, "upper_mark_eV": -1.6}, "Ge 4s": {"electrons_per_atom": 1.5, "centre_eV": -9.1, "lower_mark_eV": -12.5, "upper_mark_eV": -4.4}, "Ge 4p": {"electrons_per_atom": 2.4, "centre_eV": null, "lower_mark_eV": null, "upper_mark_eV": -1.9}, "Te 5s": {"electrons_per_atom": 1.8, "centre_eV": -10.77, "lower_mark_eV": -12.3, "upper_mark_eV": -7.7}, "Te 5p": {"electrons_per_atom": 4.7, "centre_eV": -2.16, "lower_mark_eV": -4.7, "upper_mark_eV": -0.9}}, "states_at_the_fermi_level_per_eV_per_atom": 0.18, "mean_states_per_eV_per_atom_in_ranges_from_the_fermi_level": {"−1.5 to 0 eV": 0.65, "−0.3 to 0 eV": 0.26, "0 to 0.3 eV": 0.15, "0 to 1.5 eV": 0.15}, "shares_at_the_fermi_level_percent": {"Te 5p": 61, "Sn 5s": 17, "Ba 5d": 6, "Ge 4p": 5, "Sn 5p": 4, "Ge 4s": 3, "Te 5s": 2, "the rest": 3}, "states_at_the_fermi_level_per_eV_per_atom_of_its_element": {"Ba 5d": 0.047, "Sn 5s": 0.28, "Sn 5p": 0.063, "Ge 4s": 0.049, "Ge 4p": 0.08, "Te 5s": 0.005, "Te 5p": 0.2}}, "structure": {"cell": {"a": 4.604, "b": 20.095, "c": 13.869}, "sites": [["Ba", "4a", 0, 0.1217, 0], ["Ba", "4a", 0, 0.1227, 0.3594], ["Sn", "4a", 0, 0.2057, 0.6565], ["Ge", "4a", 0, 0.436, 0.2596], ["Te", "4a", 0, 0.0355, 0.6622], ["Te", "4a", 0, 0.2954, 0.0113], ["Te", "4a", 0, 0.3127, 0.3204], ["Te", "4a", 0, 0.3502, 0.6789], ["Te", "4a", 0, 0.5004, 0.4219]], "relaxed_in": "r²SCAN+rVV10", "starting_structure": "a calculated one from the Alexandria database"}, "ground_state": {"method": "r²SCAN+rVV10", "program": "our DFT code", "energy_above_hull_meV_per_atom": 25, "magnetic_order": "none"}, "notes_on_the_results": {"notes": ["Part of Sn 5p lies far down, among the s bands, which pull its lower mark down to −10.7 eV, and can pull its centre too, which comes out at −3.69 eV, so neither is given as a value.", "Part of Ge 4p lies far down, among the s bands, which pull its lower mark down to −11.2 eV, and can pull its centre too, which comes out at −4.68 eV, so neither is given as a value.", "Within 1.5 eV of the Fermi level the density of states, per eV and atom and averaged over about 0.1 eV, is highest (1.35) at the lower end of that range. Within 1.5 eV of the Fermi level it is lowest (0.032) at the upper end of that range.", "The remaining notes are on the crystal's structure and ground state.", "The crystal's relaxation moved far from the starting structure."]}, "run_times": {"this_property": ["Our DFT code, r²SCAN+rVV10 single point with density of states, 2 runs (18 atoms, 192 k-points, 1,125-point k-mesh for the density of states): 4.8 to 6.3 min each on 16 vCPUs (AMD EPYC).", "Of these, the runs added for the analysis of the shells (methods run: r²SCAN+rVV10) used 78 vCPU-minutes.", "Of these, the runs added for the analysis of the Fermi level (methods run: r²SCAN+rVV10) used 1.7 vCPU-hours.", "A calculation may also rest on runs that weren't added for it."]}}